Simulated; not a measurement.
{"step": "SiI2CH3* → SiICH3* + I*", "face": "Mo₅Si₃(110)", "about": "Part of a network of reactions for the thermal atomic layer deposition of Mo5Si3 on itself. The slab was cut from the crystal at rev-vdW-DF2's lattice (a = 9.661, c = 4.905 Å), and is 6.8 Å thick, with its lowest 39% of atoms held and Si outermost. In rev-vdW-DF2 it had the lowest surface energy of 18 endings of 3 low-index faces that aren't polar, each in its smallest cell, at chemical potentials midway between those of the film's equilibria with its two neighbouring solids. In rev-vdW-DF2's tests of this slab with Cl, CO and an adatom, a finer k-mesh than the energies' moved an energy of adsorption by up to 0.01 eV (0.7%), a wider cell (where the site was the same) by 0.010 eV (0.5%), and more held layers by 0.11 eV (5.8%), where the percentages are of those energies' mean size.", "method": "Plane-wave PAW DFT in our DFT code. rev-vdW-DF2 made the structures and vibrations, from starts that learned potentials proposed, and r²SCAN+rVV10, optB88-vdW and RPBE are single points on those structures. optB88-vdW is close kin to rev-vdW-DF2, so their agreement shows little, and RPBE has no dispersion, so it binds large fragments too weakly. A star marks what is adsorbed. Each fragment is alone in its cell on a clean face, where a film that grows is crowded and rough. Energies are electronic, with no zero-point energy unless they say so. The slab is Mo30Si24, with its lowest 21 atoms held, in a cell of 1.01 nm² by 25 Å, with a dipole correction. Its k-mesh is 2×2 shifted for structures and 3×3 for energies, which are extrapolated from a Gaussian smearing of 0.2 eV. Each energy had a search for lower electronic states. rev-vdW-DF2's also tested for a magnet, and the other methods have spin only where it found one. Wavenumbers are with the slab held still, so by the reduced mass the stretch of a bond to one of its atoms is too low, by up to about half where that atom is much the lighter. Reactants and products are each at their lowest found, and apart, from runs that aren't among those timed here. Atoms count as bonded within 1.22 times the sum of their covalent radii plus 0.1 Å, and hollows of different stacking aren't told apart.", "search": "The learned potential PET-MAD began 18 scans and 40 guesses with the bonds half made, and refined the lowest, which it also tried at 24 other places. Another learned potential climbed from 32 copies of the lowest tops. DFT tried 4 of the lowest paths, and a lower one may exist. Moves between sites and conformers are taken to be faster than the step. One calculator jumped between all these structures, which is the likely cause of any warning on its trajectory's energy.", "known_errors": ["Against 15 barriers of small molecules on Ru, Rh, Ir and NiAl, derived from measurements (three are those of functionals that match molecular beams, one of them RPBE), the mean absolute error was 0.41 eV (46% of the mean size) in rev-vdW-DF2, 0.50 (55%) in r²SCAN+rVV10, 0.35 (39%) in optB88-vdW and 0.16 (18%) in RPBE. On average rev-vdW-DF2 put the 7 from the gas 0.56 eV (77%) too low, the 5 splittings on the surface 0.29 eV (31%) too low and the 3 recombinations 0.28 eV (22%) too high. In rev-vdW-DF2, 29 differences between them of over 0.2 eV (0.87 on average) were 58% off, and 86% had the right sign. So rev-vdW-DF2 missed our pass mark (0.2 eV and 25%, with differences under 50% off and 85% right in sign). RPBE met it. Trends between faces are barely tested. No measured case had a halogen, a precursor or a large ligand, or was on Mo or a silicide.", "A random 162 steps were searched again on PET-MAD alone, about three times as hard and from another seed. In rev-vdW-DF2 its top was over 0.1 eV lower (about 14% of a typical barrier) in 24, and that much higher in 11. Only 10 of the lower ones were converged saddles that lead to the products, and those were at most 0.5 eV lower.", "As a test of the program alone, VASP made r²SCAN+rVV10 single points on the same structures for 1099 steps of smaller fragments without spin. Its barriers differed from our DFT code's by a mean 0.004 eV (0.6% of their mean size), and by at most 0.03."], "outcome": "The top is a saddle that was converged on DFT's forces, with a negative curvature along its mode. DFT relaxations from its two sides gave the structures before and after it. Those could stop at 0.05 eV/Å, so either may be a shelf and no true minimum.", "top_above_the_reactants_eV": {"rev-vdW-DF2": 0.15, "r²SCAN+rVV10": 0.18, "optB88-vdW": 0.18, "RPBE": 0.24, "range": "0.09 eV, 48% of their mean size (0.03 eV without RPBE)"}, "reaction_energy_eV": {"rev-vdW-DF2": -1.13, "r²SCAN+rVV10": -1.22, "optB88-vdW": -1.14, "RPBE": -1.12, "range": "0.10 eV, 9% of their mean size (0.09 eV without RPBE)", "signs": "agree"}, "rates": {"about": "By transition-state theory, at kT/h over the highest in free energy of the top and the two sides, with no tunnelling, diffusion or count of equivalent paths. Where two fragments meet, a constant is per site, and is to be multiplied by both coverages. The adsorbate's atoms vibrate harmonically on a rigid slab, with imaginary modes and those under 50 cm⁻¹ raised to that, which understates the entropy of what is loosely bound.", "°C": [200, 300, 400], "forward": {"rev-vdW-DF2_zero_point_change_to_the_top_eV": -0.01, "rev-vdW-DF2_prefactor_over_the_top_at_300_°C_per_s": "2.8e+12", "log10_rate_constant_per_s": {"rev-vdW-DF2": [11.0, 11.3, 11.5], "r²SCAN+rVV10": [10.6, 11.0, 11.2], "optB88-vdW": [10.7, 11.0, 11.2], "RPBE": [10.0, 10.4, 10.8], "range": [1.0, 0.9, 0.7], "range_without_RPBE": [0.4, 0.3, 0.3]}}, "backward": {"rev-vdW-DF2_zero_point_change_to_the_top_eV": -0.01, "rev-vdW-DF2_prefactor_over_the_top_at_300_°C_per_s": "1.9e+12", "log10_rate_constant_per_s": {"rev-vdW-DF2": [-1.3, 1.1, 2.7], "r²SCAN+rVV10": [-2.6, 0.0, 1.8], "optB88-vdW": [-1.7, 0.7, 2.5], "RPBE": [-2.1, 0.4, 2.2], "range": [1.3, 1.1, 0.9], "range_without_RPBE": [1.3, 1.1, 0.9]}}}, "in_rev-vdW-DF2": {"apart": {"SiI2CH3*": "Si to 1 Mo and 1 Si; I to 1 Mo", "SiICH3*": "Si to 2 Mo", "I*": "I to 2 Mo"}, "along_the_path": {"before": {"eV_against_the_top_on_the_structures_mesh": -0.13, "parting_Si5–I6_Å": 2.57, "bonded": "Si to 1 Mo and 1 Si; I to 1 Mo"}, "top": {"eV_against_the_top_on_the_structures_mesh": 0.0, "parting_Si5–I6_Å": 2.76, "bonded": "Si to 1 Mo and 1 Si; I to 1 Mo (×2)"}, "after": {"eV_against_the_top_on_the_structures_mesh": -0.93, "parting_Si5–I6_Å": 5.24, "bonded": "Si to 1 Mo and 2 Si; I to 2 Mo; I to 1 Mo"}}, "at_the_top": {"bonds_to_the_slab_Å": {"Si5–Mo(s)": [2.48], "Si5–Si(s)": [2.68], "I6–Mo(s)": [3.27], "I7–Mo(s)": [2.92]}, "own_bonds_Å": {"C1–H2": 1.1, "C1–H3": 1.1, "C1–H4": 1.1, "C1–Si5": 1.89, "Si5–I6": 2.76, "Si5–I7": 2.67}, "bader_charge_e": -0.27, "bader_charges_e": {"C1": -0.71, "H2": 0.03, "H3": 0.03, "H4": 0.03, "Si5": 1.1, "I6": -0.38, "I7": -0.37}, "work_function_eV": {"clean": 4.92, "with_it": 4.56}, "d_band_centre_of_the_bonded_atoms_when_clean_eV": -0.32, "largest_move_of_a_slab_atom_Å": 0.2, "wavenumbers_cm-1": "9i 31 50 75 78 89 122 157 171 176 186 261 662 752 764 1216 1386 1396 2943 3020 3035", "structure_Å": "C1 0.00 0.00 3.14; H2 0.41 1.02 3.18; H3 0.83 -0.72 3.25; H4 -0.70 -0.14 3.98; Si5 -0.86 -0.35 1.49; I6 -3.17 1.09 2.00; I7 -1.92 -2.73 2.08; Mo(s) -0.30 -0.78 -0.88; Si(s) 0.25 1.59 0.03; Mo(s) -3.88 2.38 -0.92; Mo(s) -2.17 -2.89 -0.82"}}, "run_times": ["a search for a fragment's poses with the learned potential PET-MAD (61 atoms): 540 s on 16 vCPUs (Intel Xeon).", "a search for a step's saddles with the learned potential PET-MAD (61 atoms): 340 s on 16 vCPUs (Intel Xeon).", "rev-vdW-DF2 search for a saddle and its ends in our DFT code, with the learned potential PET-MAD choosing the steps, 2 runs (61 atoms): 244 to 624 s each on 16 vCPUs (AMD EPYC, Intel Xeon).", "rev-vdW-DF2 relaxation of a slab in our DFT code (54 atoms): 20 s on 16 vCPUs (AMD EPYC).", "rev-vdW-DF2 single point on a slab in our DFT code, with a search for lower electronic states, 3 runs (54 to 61 atoms): 17 to 152 s each on 16 vCPUs (AMD EPYC, Intel Xeon).", "r²SCAN+rVV10 single point on a slab in our DFT code, with a search for lower electronic states, 2 runs (54 to 61 atoms): 51 to 84 s each on 16 vCPUs (AMD EPYC).", "optB88-vdW single point on a slab in our DFT code, with a search for lower electronic states, 2 runs (54 to 61 atoms): 36 to 41 s each on 16 vCPUs (AMD EPYC, Intel Xeon).", "RPBE single point on a slab in our DFT code, with a search for lower electronic states, 2 runs (54 to 61 atoms): 30 to 41 s each on 16 vCPUs (Intel Xeon).", "searches for saddles and their ends with a learned potential, and not DFT (61 atoms): 14 s on one shared H100.", "rev-vdW-DF2 force constants of an adsorbate by finite differences in our DFT code, 2 runs (61 atoms): 319 to 925 s each on 16 vCPUs (Intel Xeon)."]}